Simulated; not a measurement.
{"formula": "Cs3PrEr2Te6", "space_group": "C2/m", "property": "refractive index and optical absorption", "method": {"name": "r²SCAN+rVV10 by independent particles, moved to HSE06's gap, without excitons, local fields, phonons or spin–orbit coupling", "program": "our DFT code", "known_error": "We have no test with 4f electrons held in the core, and in our tests on 54 other crystals with direct gaps over 1.2 eV, it missed the refractive index measured below the gap by 3% on average."}, "notes": ["If p, d or f levels of Te form a band edge, spin–orbit coupling mixes them, which can brighten a weak or forbidden transition, though not one that parity forbids. The 4f electrons of Pr and Er are held in the core, so every transition from or to them is missing, and the real crystal can absorb light below these onsets.", "The onsets share the error of HSE06's gap. In our tests on six semiconductors with 4f electrons in the core, HSE06's gap was narrower than the measured one, mostly an edge of absorption, by 0.35 eV on average and by up to 0.6.", "Coordinates of k are in the reciprocal axes of the conventional cell.", "The remaining notes are on the crystal's structure and ground state.", "Pr and Er are calculated as trivalent, with their 4f electrons held in the core, so those moments and levels are left out. Their PAW files are pslibrary's, regenerated with an added f projector that was set by agreement with VASP.", "The gap in r²SCAN+rVV10 is typically 20 to 30% too narrow, by our tests.", "With spin–orbit coupling a gap in r²SCAN+rVV10 is usually too narrow, so it needn't be nearer the real one than the gap without.", "The ground state's values with spin–orbit coupling are our DFT code's without it, plus the changes that VASP finds in r²SCAN, since our DFT code can't add it with our PAW files that hold 4f electrons in the core."], "caution": "Some of these results are doubtful; see the notes after them.", "structure": {"cell": {"a": 7.839, "b": 13.576, "c": 9.238, "beta": 106.44}, "sites": [["Cs", "2a", 0, 0, 0], ["Cs", "4g", 0, 0.3377, 0], ["Pr", "2d", 0, 0.5, 0.5], ["Er", "4h", 0, 0.1671, 0.5], ["Te", "4i", 0.2186, 0, 0.691], ["Te", "8j", 0.2369, 0.3275, 0.6931]], "relaxed_in": "r²SCAN+rVV10", "starting_structure": "a calculated one from the Alexandria database"}, "values": {"refractive_index_at_long_wavelengths": 2.47, "electronic_permittivity": 6.11, "refractive_index_at_589_nm": 2.77, "refractive_index_at_589_nm_by_polarisation": {"perpendicular to the ab plane": 2.62, "along b": 2.84, "along a": 2.84}, "birefringence_at_long_wavelengths": 0.118, "birefringence_at_589_nm": 0.223, "abbe_number": null, "onset_of_direct_absorption_at_1_per_μm_eV": 2.73, "onset_above_band_gap_eV": 0.84, "onset_of_direct_absorption_at_10_per_μm_eV": 2.84, "direct_absorption_at_589_nm_per_μm": 0, "efficiency_of_an_ideal_solar_cell_0.5_μm_thick_by_direct_absorption_percent": 5.7}, "ground_state": {"method": "r²SCAN+rVV10", "program": "our DFT code", "energy_above_hull_meV_per_atom": 4, "magnetic_order_without_4f_moments": "none"}, "notes_on_the_results": {"notes": ["Every transition is moved up by 0.42 eV, which makes the least direct gap 2.50 eV, as in HSE06. The band gap in HSE06 is 1.89 eV, and without phonons nothing is absorbed between the two.", "The transition across r²SCAN+rVV10's least direct gap, at a point near k = (0.5, 0.32, −0.46), is weak: its Kane energy 2|p|²/m is 0.02 eV, as a mean over polarisations. The first transition at that point whose mean Kane energy is 1 eV or more lies 0.32 eV higher.", "The polarisations' onsets lie close together: their spread, from where one reaches 1 per μm to where all do, is 0.03 eV.", "Up to 10 eV, the mean ε₂, smoothed by 0.1 eV, has peaks of 9.8 at 3.2 eV and 9.0 at 5.3 eV.", "The mean index rises by 0.3886 from 656 to 486 nm, for an Abbe number of 4.6, which doesn't count, since the crystal absorbs at or near those wavelengths.", "Sunlight (AM1.5G) offers 17.1 mA/cm² above the band gap of 1.89 eV, of which a film 500 nm thick on a mirror, with no reflection at its front, absorbs 4.0 by direct transitions. With only the radiative loss of a perfect absorber with that gap, a film's efficiency would be 5.7%. With so indirect a gap a real film also absorbs with a phonon's help, as silicon does, and could be far more efficient.", "Spin–orbit coupling, which is left out, narrows the least direct gap by an estimated 0.13 eV, and may move the onsets by as much.", "The remaining notes are on the crystal's structure and ground state.", "The ground state's band edges weren't searched for again with spin–orbit coupling, so its gap with that may be too wide."]}, "run_times": {"this_property": ["Our DFT code, HSE06 single point with band energies (12 atoms, 3×3×3 k-mesh, bands at 8 k-points): 7.7 min on 16 vCPUs (Intel Xeon).", "Our DFT code, r²SCAN+rVV10 single point with independent-particle optics (12 atoms, 36 k-points, 172 bands, k·p interpolation between the k-points): 3.5 min on 4 vCPUs (Intel Xeon).", "Our DFT code, r²SCAN+rVV10 single point with independent-particle optics (12 atoms, 36 k-points, 1 k-point for the optics, 41 empty bands): 69 s on 4 vCPUs (Intel Xeon).", "Together these used 2.4 vCPU-hours."]}}